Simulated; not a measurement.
{"reaction": "In(NH2) → In + NH2", "what": "Loss of NH2 from amidoindium as a radical, in the gas", "ligands": {"NH2": "amido"}, "about": "Each species is calculated as one uncharged molecule in vacuum, in its lowest form found, whatever its form in a real solid, liquid or vapour. Molecules are chosen to fill series, and some have never been made.", "series": ["Loss of NH2 from M(NH2) as a radical, in the gas", "Loss of X from InX as a radical, in the gas"], "method": {"program": "The DFT code, in Gaussian basis sets, with all electrons and scalar relativity (X2C).", "structures": "Shapes, conformers and spins were searched with the learned potential OrbMol-v2. The lowest few of each spin were then relaxed in PBE0-D3(BJ), which also gave the harmonic vibrations. That used x2c-TZVPPall on C and H, and the energies' basis on other atoms.", "energies": "Single points on those structures, each with a search for lower electronic states, in x2c-TZVPPall (quadruple zeta from K on) with added diffuse functions, and with no counterpoise correction. Open shells are unrestricted, and so is a singlet where that lowers it. Each species has the spin that is lowest in ωB97M-V, which is the main method. ωB97M(2) is a double hybrid.", "CCSD(T)": "On restricted Hartree–Fock orbitals, in x2c-TZVPPall, plus MP2's change on going to x2c-QZVPPall with added diffuse functions. Hf to Hg instead have cc-pwCVTZ-PP and cc-pwCVQZ-PP, with core potentials. The valence is correlated, with any shells just under it, and the rest is frozen. It isn't extrapolated to a complete basis.", "thermal_terms": "An ideal gas at 1 bar, of rigid rotors with PBE0-D3(BJ)'s unscaled harmonic vibrations. The entropy of modes under about 100 cm⁻¹ is damped by Grimme's formula. Only one conformer counts, so entropies and free energies of floppy molecules are rough. All the methods share these terms, and the spin–orbit shift.", "charges_and_bond_orders": "Intrinsic charges and spin populations come from the DFT code's own form of intrinsic atomic orbitals, and bond orders are Wiberg–Mayer indices in similar orbitals.", "spin_orbit_coupling": "Only degenerate radicals' first-order lowering is counted, from their PBE0 orbitals, or for a free atom from the DFT code's built-in PBE atom."}, "check_against_measurements": "This reaction counts as unchecked, as the check had too few cases like it. On 36 measured main-group bond enthalpies (nearly all to H, halogens or alkyls, and none of them to Ga or In), ωB97M-V is off by a mean of 10 kJ/mol (3.1%), and passes the marks that were set beforehand.", "check_of_the_search": "Of 139 random reactions that were searched again, with 2.5 times the effort and other random starts, 0 of 263 species and 2 of 32 saddles came out over 4 kJ/mol lower. The largest fall in a barrier was 41 kJ/mol (13%). The reaction enthalpies moved by a mean of 0.1 kJ/mol (0.04%). That leaves out 1 whose repeat hadn't ended.", "doubts": ["In has a degenerate ground state, whose spin–orbit lowering (about 19 kJ/mol to first order) is treated only roughly, and may be missed in part or wholly. Every method shares that error."], "products_less_reactants": {"enthalpy_at_298_K_kJ_per_mol": {"ωB97M-V": 298.5, "PBE0-D3(BJ)": 289.7, "r²SCAN-D4": 288.1, "ωB97M(2)": 303.1, "CCSD(T)": 296.3}, "agreement": "The 5 values agree on its sign. They span 15 kJ/mol, or 5% of ωB97M-V's.", "its_parts_kJ_per_mol": {"ωB97M-V electronic energy": 322.9, "spin–orbit shift": -18.9, "PBE0-D3(BJ) zero-point energy": -9.2, "heating to 298 K": 3.7}, "PBE0-D3(BJ)_entropy_at_298_K_J_per_mol_K": 107, "ωB97M-V_Gibbs_energy_at_1_bar_kJ_per_mol": {"298 K": 267, "500 K": 245, "700 K": 224}, "D3(BJ)_dispersion's_part_of_PBE0's_value_kJ_per_mol": 3.9}, "the_broken_bond_in_PBE0-D3(BJ)": {"ligand": "NH2", "distances_Å": {"In–N": 2.075}, "bond_order": 1.01, "relaxed_force_constant_N_per_m": 231, "ligand's_intrinsic_charge_e": -0.44, "ligand's_Bader_charge_e": -0.62, "electronic_energy_to_part_the_unrelaxed_fragments_kJ_per_mol": 315, "their_relaxation_afterwards_kJ_per_mol": {"the rest": 0, "the ligand": -2}}, "ceilings_on_the_rate": {"method": "A rough ceiling, as no path was searched: the equilibrium constant, times the rate at which the two products would rejoin if every collision of hard spheres 5 Å across did so, and at most kT/h. A barrier to rejoining, a change of spin or the need to line up makes the real rate lower, perhaps by powers of ten. It's the forward rate alone, in the high-pressure limit, so a small molecule at a reactor's pressure can be far slower, and a surface far faster. The rates aren't checked against measurements, and an error of 10 kJ/mol changes one 8-fold at 300 °C. The methods share their entropies, whose error can be tenfold too, and isn't in the spread.", "200 °C": {"log10_of_the_rate_per_s": {"ωB97M-V": -17.4, "PBE0-D3(BJ)": -16.4, "r²SCAN-D4": -16.2, "ωB97M(2)": -17.9, "CCSD(T)": -17.1}, "spread_across_methods_in_powers_of_ten": 1.7, "in_ωB97M-V": {"set_by": "the products' parting", "ΔH_kJ_per_mol": 299, "log10_of_the_prefactor_of_exp(−ΔH/RT)_per_s": 15.6}}, "300 °C": {"log10_of_the_rate_per_s": {"ωB97M-V": -11.6, "PBE0-D3(BJ)": -10.8, "r²SCAN-D4": -10.7, "ωB97M(2)": -12.1, "CCSD(T)": -11.4}, "spread_across_methods_in_powers_of_ten": 1.4, "in_ωB97M-V": {"set_by": "the products' parting", "ΔH_kJ_per_mol": 299, "log10_of_the_prefactor_of_exp(−ΔH/RT)_per_s": 15.6}}, "400 °C": {"log10_of_the_rate_per_s": {"ωB97M-V": -7.6, "PBE0-D3(BJ)": -7.0, "r²SCAN-D4": -6.8, "ωB97M(2)": -8.0, "CCSD(T)": -7.5}, "spread_across_methods_in_powers_of_ten": 1.2, "in_ωB97M-V": {"set_by": "the products' parting", "ΔH_kJ_per_mol": 299, "log10_of_the_prefactor_of_exp(−ΔH/RT)_per_s": 15.5}}}, "species": [{"species": "In(NH2)", "name": "amidoindium", "formula": "H2InN", "spin": "singlet", "spins_tried": ["singlet", "triplet"], "starts_relaxed": {"by the learned potential": 22, "by DFT, until clearly higher": 6}, "in_PBE0-D3(BJ)": {"bonds_to_the_centre": [{"ligand": "NH2", "count": 1, "distances_Å": {"In–N": 2.075}, "bond_order": 1.01, "relaxed_force_constant_N_per_m": 231, "ligand's_intrinsic_charge_e": -0.44}], "centre's_charge_e": {"intrinsic": 0.44, "Bader": 0.62}, "dipole_moment_D": 0.14, "highest_filled_level_eV": -6.47, "orbital_gap_eV": 5.05, "zero_point_energy_kJ_per_mol": 59.6, "entropy_at_298_K_J_per_mol_K": 262, "strongest_harmonic_infrared_bands_[cm⁻¹,km/mol]": [[247, 192], [528, 131], [1530, 7], [3545, 1], [3652, 6]], "atoms_Å": "In 0.000 0.000 0.000; N -0.560 0.983 -1.740; H -0.263 0.742 -2.675; H -1.177 1.782 -1.796"}}, {"species": "In", "name": "indium atom", "formula": "In", "spin": "doublet", "⟨S²⟩_in_ωB97M-V": 0.753, "spins_tried": ["doublet", "quartet"], "in_PBE0-D3(BJ)": {"centre's_intrinsic_spin_population": 1.0, "dipole_moment_D": 0.0, "highest_filled_level_eV": -3.6, "orbital_gap_eV": 1.68, "zero_point_energy_kJ_per_mol": 0.0, "entropy_at_298_K_J_per_mol_K": 174, "atoms_Å": "In 0.000 0.000 0.000"}}, {"species": "NH2", "name": "aminyl radical", "formula": "H2N", "smiles": "[NH2]", "spin": "doublet", "⟨S²⟩_in_ωB97M-V": 0.753}], "run_times": ["search over shapes, conformers and spins, with the learned potential OrbMol-v2, 2 runs (3 to 4 atoms): 13 s each on 4 vCPUs (AMD EPYC).", "PBE0-D3(BJ) relaxations and vibrations, in the DFT code, 3 runs (1 to 4 atoms): 11 to 157 s each on 4 vCPUs (AMD EPYC).", "single points in four functionals, with PBE0's charges and bond orders, in the DFT code, 3 runs (1 to 4 atoms): 13 to 41 s each on 4 vCPUs (AMD EPYC).", "PBE0 single points without and with spin–orbit coupling, in the DFT code, 3 runs (1 to 4 atoms): 5 to 10 s each on 4 vCPUs (AMD EPYC).", "CCSD(T) in a triple-zeta basis, and MP2 in a quadruple-zeta one, in the DFT code, 3 runs (1 to 4 atoms): 6 to 14 s each on 4 vCPUs (AMD EPYC).", "PBE0-D3(BJ) single points of the two unrelaxed fragments, in the DFT code (1 atoms): 8 s on 4 vCPUs (AMD EPYC)."]}